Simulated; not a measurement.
{"formula": "ScMg3Pd2", "space_group": "Fd-3m", "property": "relaxed structure and formation energy", "method": {"name": "r²SCAN", "program": "dft", "known_error": "On alloys and other crystals with few anions or none in our tests, it missed measured formation enthalpies by 0.05 eV per atom and volumes by 1.5% on average. Its competing phases and elements may have used any of our builds. Put on one zero, their energies agreed within 0.13 meV per atom in nine of ten, but about one magnetic run in fifty ended in another state."}, "notes": ["A learned potential took the relaxation's first steps, and DFT finished it. No distortion of lower symmetry was looked for, except any that an order of spins or orbitals brings, so the crystal may be unstable against one.", "The hull is built from a list of measured and predicted phases of these elements, in the same method. Most of those were relaxed by a learned potential and then loosely by DFT, which in a few left the potential's cell as it was.", "In our tests the cohesive energies of 22 transition metals missed by 0.4 eV per atom on average, and a compound carries its elements' errors in proportion.", "The states at the Fermi level are averaged over about 0.1 eV.", "The formation energy is relative to hcp Sc (ferromagnetic in r²SCAN, unlike the real metal; the moments lower that metal by about 40 meV per Sc atom), hcp Mg and fcc Pd (ferromagnetic in r²SCAN, unlike the real metal; the moments lower that metal by about 10 meV per Pd atom)."], "values": {"formation_energy_eV_per_atom": -0.587, "energy_above_hull_meV_per_atom": 0, "cohesive_energy_eV_per_atom": 3.48, "band_gap_eV": 0.0, "states_at_fermi_level_per_eV_per_atom": 0.66, "unenhanced_sommerfeld_coefficient_mJ_per_K2_per_mol_of_atoms": 1.56, "density_g_per_cm3": 4.82, "volume_Å3_per_atom": 18.98, "magnetic_order": "none", "dimensions_of_bonding": 3, "is_polar": false, "nearest_neighbours_Å": {"Sc–Pd": 2.7, "Mg–Pd": 2.77}, "neighbours": {"Sc": "6 Pd at 2.70 Å and 6 Mg at 3.13 Å [icosahedron]", "Mg": "4 Pd (2 at 2.77 and 2 at 3.11 Å, the nearest two 165° apart), 2 Sc at 3.13 Å and 8 Mg (4 at 3.23 and 4 at 3.26 Å)", "Pd": "3 Sc at 2.70 Å, 6 Mg (3 at 2.77 and 3 at 3.11 Å) and 3 Pd at 3.15 Å [icosahedron]"}, "lowest_mixture_of_other_formulas": [{"formula": "Mg26Pd7", "space_group": "Fm-3", "share_of_atoms": 0.579, "formation_energy_eV_per_atom": -0.366, "structure_is_by_analogy": true}, {"formula": "Sc2MgPd3", "space_group": "P4/mmm", "share_of_atoms": 0.263, "formation_energy_eV_per_atom": -0.857, "structure_is_from": "Alexandria"}, {"formula": "ScPd", "space_group": "Pm-3m", "share_of_atoms": 0.158, "formation_energy_eV_per_atom": -0.908, "structure_is_from": "the Materials Project"}], "energy_above_that_mixture_meV_per_atom": -6}, "structure": {"origin_choice": 2, "cell": {"a": 12.214}, "sites": [["Sc", "16c", 0, 0, 0], ["Mg", "48f", 0.436, 0.125, 0.125], ["Pd", "32e", 0.2162, 0.2162, 0.2162]], "relaxed_in": "r²SCAN", "before_relaxation": {"source": "a guess, made by putting other elements into another crystal's structure, and relaxing or resizing it with learned potentials", "space_group": "Fd-3m", "origin_choice": 2, "cell": {"a": 12.216}, "sites": [["Sc", "16c", 0, 0, 0], ["Mg", "48f", 0.4347, 0.125, 0.125], ["Pd", "32e", 0.2157, 0.2157, 0.2157]]}}, "notes_on_the_results": {"notes": ["Learned potentials relaxed some other structures of this formula and put them higher, and DFT didn't calculate them, so one may still be lower. The nearest is in space group Pmc2_1, and is estimated to lie about 30 meV per atom higher.", "The relaxed crystal is itself among the listed phases, one built by analogy with a form of Mg₃Ni₂Ga.", "No lower state came from starting with parallel or opposed spins."]}, "run_times": {"relaxation_and_ground_state": ["The learned potential PET-MAD, first guess at the structure, which DFT may not use (24 atoms): 9 s on 4 vCPUs (AMD EPYC).", "r²SCAN single point, 6 runs (24 atoms): from 11 s (4×4×4 k-mesh, light settings) to 56 s (4×4×4 k-mesh, spin-polarised, light settings) on 4 vCPUs, summing to 3.8 min.", "r²SCAN single point, 3 runs (spin-polarised, light settings): from 14 s (24 atoms, 4×4×4 k-mesh) to 32 s (48 atoms, 32 k-points) on 16 vCPUs (AMD EPYC), summing to 74 s.", "r²SCAN relaxation (24 atoms, 5×5×5 k-mesh, 4 steps): 9 s on 16 vCPUs (AMD EPYC).", "r²SCAN single point with band energies (24 atoms, 5×5×5 k-mesh, bands at 29 k-points): 17 s on 16 vCPUs (Intel Xeon).", "Together these used 42 vCPU-minutes."]}}